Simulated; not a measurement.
{"formula": "CsTaSiS5", "space_group": "P-1", "property": "refractive index and optical absorption", "method": {"name": "r²SCAN+rVV10 by independent particles, moved to HSE06's gap, without excitons, local fields, phonons or spin–orbit coupling", "program": "dft", "known_error": "In our tests on 54 crystals with direct gaps over 1.2 eV, it missed the refractive index measured below the gap by 3% on average, while Abbe numbers were about a quarter too high, and absorption near the edge was often only half the measured."}, "notes": ["The onsets share the error of HSE06's gap. In our tests on 150 semiconductors to which it gave 1 to 4 eV, HSE06 missed the measured gap by 0.3 eV on average, and was up to about 1 eV too narrow in ionic ones.", "The remaining notes are on the crystal's structure and ground state.", "The gap in r²SCAN+rVV10 is typically 20 to 30% too narrow, by our tests."], "structure": {"cell": {"a": 6.984, "b": 7.14, "c": 9.317, "alpha": 113.43, "beta": 90, "gamma": 106.1}, "sites": [["Cs", "2i", 0.0948, 0.3217, 0.1793], ["Ta", "2i", 0.2611, 0.0326, 0.5052], ["Si", "2i", 0.4796, 0.9275, 0.123], ["S", "2i", 0.0682, 0.2607, 0.5337], ["S", "2i", 0.2019, 0.8503, 0.2073], ["S", "2i", 0.2901, 0.1585, 0.7972], ["S", "2i", 0.4275, 0.7534, 0.8687], ["S", "2i", 0.4249, 0.755, 0.5044]], "relaxed_in": "r²SCAN+rVV10", "starting_structure": "a calculated one from the Open Quantum Materials Database"}, "values": {"refractive_index_at_long_wavelengths": 2.56, "electronic_permittivity": 6.62, "refractive_index_at_589_nm": 2.98, "refractive_index_at_589_nm_by_polarisation": {"nearly perpendicular to the ac plane": 2.57, "at 18° from c": 2.74, "at 17° from a": 3.59}, "birefringence_at_long_wavelengths": 0.613, "birefringence_at_589_nm": 1.019, "abbe_number": null, "onset_of_direct_absorption_at_1_per_μm_eV": 1.72, "onset_above_band_gap_eV": 0.07, "onset_of_direct_absorption_at_10_per_μm_eV": 2.02, "direct_absorption_at_589_nm_per_μm": 14, "efficiency_of_an_ideal_solar_cell_0.5_μm_thick_by_direct_absorption_percent": 27.7}, "ground_state": {"method": "r²SCAN+rVV10", "program": "dft", "energy_above_hull_meV_per_atom": 0, "magnetic_order": "none"}, "notes_on_the_results": {"notes": ["Every transition is moved up by 0.47 eV, which makes the least direct gap 1.65 eV, as in HSE06. That is also its band gap.", "The transition across r²SCAN+rVV10's least direct gap, at Γ, is weak: its Kane energy 2|p|²/m is 0.59 eV, as a mean over polarisations. The first transition at that point whose mean Kane energy is 1 eV or more lies 0.18 eV higher.", "Some polarisation reaches 1 per μm at 1.66 eV, and at 2.09 eV all of them do, a spread of 0.43 eV. The first polarisation lies at 23° from a and the last perpendicular to the ab plane, 78° apart.", "Up to 9 eV, the mean ε₂, smoothed by 0.1 eV, has peaks of 4.0 at 2.1 eV, 6.8 at 3.1 eV, 6.4 at 7.2 eV and 6.1 at 8.7 eV.", "Light of 589 nm lies above the direct gap, so the index there is the real part of a complex one, which we haven't tested and which can change fast with the wavelength. The mean index doesn't rise from 656 nm to 486, where it is 3.10 and 2.79, so it has no Abbe number.", "The mean indices, the absorption, its onsets and the efficiency are from n and k averaged over the three principal polarisations, whose permittivities are the eigenvalues of the complex tensor. The electronic permittivity is the mean of those eigenvalues in the static limit, and so needn't be the mean index squared. At 589 nm the three polarisations have indices of 2.60, 2.74 and 3.60, and coefficients 4πk/λ of 4.7, 1.9 and 34 per μm. The principal polarisations aren't all linear here, so their indices differ from those of linear ones, which give the birefringence. The onsets that are given for single polarisations are for linear ones, which needn't be these. Where the polarisations differ much, a real film or powder can be far from their mean, depending on its grains' size and orientation.", "Sunlight (AM1.5G) offers 24.1 mA/cm² above the band gap of 1.65 eV, of which a film 500 nm thick on a mirror, with no reflection at its front, absorbs 22.3. With only the radiative loss of a perfect absorber with that gap, a film's efficiency would be 27.7%."]}, "run_times": {"this_property": ["HSE06 single point with band energies (16 atoms, 48 k-points, bands at 4 k-points): 24 s on 32 vCPUs (AMD EPYC).", "r²SCAN+rVV10 single point with independent-particle optics (16 atoms, 48 k-points, 140 bands, k·p interpolation between the k-points): 22 s on 16 vCPUs (AMD EPYC).", "r²SCAN+rVV10 single point with independent-particle optics (16 atoms, 48 k-points, 1 k-point for the optics, 35 empty bands): 9 s on 16 vCPUs (AMD EPYC).", "Together these used 21 vCPU-minutes."]}}